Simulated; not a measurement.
{"formula": "CoPtSbO6", "space_group": "P-31c", "property": "band gap", "method": {"name": "HSE06, without phonons or spin–orbit coupling", "program": "dft", "known_error": "In our tests on 44 magnetic insulators of 3d metals, HSE06 missed the measured gap, mostly an edge of absorption, by 0.7 eV on average, and was usually too wide."}, "notes": ["The least direct gap is taken within one spin.", "HSE06's band edges were sought on its k-mesh, at points where the ground state's bands lie at or near their edges, and where its own levels pointed to a narrower gap. So a place that symmetry doesn't fix is usually taken from those bands, and is only rough.", "HSE06 with spin–orbit coupling isn't set up here for magnets.", "Spin–orbit coupling, which is left out, may change this gap.", "Coordinates of k are in the reciprocal axes of the conventional cell.", "The remaining notes are on the crystal's structure and ground state.", "r²SCAN+U can choose the wrong magnetic order, or give one to a crystal that really has none."], "caution": "Some of these results are doubtful; see the notes after them.", "values": {"band_gap_eV": 1.02, "gap_type": "indirect", "valence_top_at": "near k = (0.52, −0.04, 0.36)", "conduction_bottom_at": "Γ", "least_direct_gap_eV": 1.11, "least_direct_gap_at": "near k = (0.52, −0.04, 0.25)", "band_gap_with_spin_orbit_eV": null, "sizes_of_the_largest_moments_within_atomic_spheres_μB": {"Co": 3.15, "O": 0.12}}, "structure": {"cell": {"a": 5.178, "c": 8.638}, "sites": [["Co", "2b", 0, 0, 0], ["Pt", "2c", "1/3", "2/3", 0.25], ["Sb", "2d", "2/3", "1/3", 0.25], ["O", "12i", 0.0011, 0.346, 0.1288]], "relaxed_in": "r²SCAN+U (U = 2.3 eV on Co)", "starting_structure": "a calculated one from the Alexandria database"}, "ground_state": {"method": "r²SCAN+U", "program": "dft", "energy_above_hull_meV_per_atom": 94, "band_gap_eV": 0.0, "band_gap_with_spin_orbit_eV": 0.0, "magnetic_order": "ferromagnetic"}, "notes_on_the_results": {"notes": ["Both edges belong to the minority spin.", "HSE06 can hold up moments and open a false gap in a compound of a 4d or 5d metal that is really a metal, as many ruthenates and molybdates are.", "The structure was relaxed as a metal's, since r²SCAN+U leaves it no gap.", "The remaining notes are on the crystal's structure and ground state.", "Another structure of this formula, one built by analogy with a form of PtCrSbO₆, in space group P4_2nm, lies 82 meV per atom below the crystal.", "The crystal comes out as a metal with its U, which suits insulators: a U favours moments, and an order of charges or orbitals that would open a gap can be missed.", "Spin–orbit coupling takes the ground state's density of states at the Fermi level from 0.34 to 0.44 per eV per atom."]}, "run_times": {"this_property": ["HSE06 single point with band energies, 2 runs (18 atoms, 81 k-points, spin-polarised): 2.8 min (bands at 14 k-points) and 3.4 min (bands at 13 k-points) on 16 vCPUs (AMD EPYC)."]}}